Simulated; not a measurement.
{"formula": "VMo15", "space_group": "Cmmm", "property": "electric field gradients and quadrupole couplings", "method": {"name": "r²SCAN", "program": "dft", "known_error": "In our tests on 74 crystals, 83 quadrupole couplings of various elements lay typically 10% from the measured ones, and within 25% four times in five, though small ones can be far off."}, "caution": "Some of these results are doubtful; see the notes after them.", "structure": {"cell": {"a": 6.281, "b": 8.883, "c": 8.881}, "sites": [["V", "2a", 0, 0, 0], ["Mo", "2b", 0.5, 0, 0], ["Mo", "2c", 0.5, 0, 0.5], ["Mo", "2d", 0, 0, 0.5], ["Mo", "4e", 0.25, 0.25, 0], ["Mo", "4f", 0.25, 0.25, 0.5], ["Mo", "8n", 0, 0.249, 0.2485], ["Mo", "8o", 0.2488, 0, 0.2483]], "relaxed_in": "r²SCAN", "starting_structure": "a guess, made by putting other elements into another crystal's structure, and relaxing or resizing it with learned potentials"}, "values": {"sites": null}, "ground_state": {"method": "r²SCAN", "program": "dft", "energy_above_hull_meV_per_atom": 0, "magnetic_order": "none"}, "notes_on_the_results": {"notes": ["The gradients are for atoms at rest. Vzz is the tensor's principal value of largest size, in 10²¹ V/m², and η its asymmetry. C_Q is the size of eQVzz/h, for ⁵¹V, which has spin 7/2 and Q = −52 mb (Stone, IAEA, INDC(NDS)-0833, 2021). A site's number counts its element's sites in the structure's order. None is given as a value, since a gradient at V didn't settle.", "The gradient at V didn't settle, since its Vzz of about −0.14 changes by 0.12 on a coarser mesh of k-points.", "Vzz at other sites: Mo1 +0.21 (with η = 0.92, so of unsure sign), Mo2 +0.18, Mo3 +0.24, Mo4 +0.50, Mo5 +0.11, Mo6 −0.25, Mo7 +0.18. Vzz at Mo is unsure, since it changes much with the k-points.", "At another element's site that isn't called unsure, a coarser mesh of k-points may change the gradient by up to a quarter, or by 0.04 × 10²¹ V/m² where it is small."]}, "run_times": {"this_property": ["r²SCAN single point with electric field gradients, 2 runs (16 atoms): 14 s (360 k-points) and 23 s (800 k-points) on 16 vCPUs (AMD EPYC)."]}}